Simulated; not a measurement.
{"formula": "Zr2N2S", "space_group": "P-3m1", "property": "vacancy", "of": {"defect": "S vacancy", "charge": 0}, "method": {"name": "r²SCAN supercell, relaxed in a fixed cell", "program": "dft", "known_error": "In 25 pure metals the vacancy's energy was 0.3 eV from the measured one on average and up to 1.1 eV off, and five vacancies other than O's in compounds with a gap were 0.2 to 1.1 eV too low; no alloy or metallic compound was checked, and of magnetic compounds only two oxides, whose O vacancies were 0.3 and 0.9 eV too high."}, "notes": ["It is in a supercell of 90 atoms that repeats every 10.9 Å.", "In the compound the chemical potential of S is at most its element's, and wherever it is lower, the vacancy costs less by as much.", "This functional tends to spread electrons that may really be localised, with a distortion and a deep level, and no starting structure was made to localise a single one.", "Only the neutral defect was calculated, though in a crystal with a gap a charged one may cost less.", "The remaining notes are on the crystal's structure and ground state.", "A real form can lie above another if it is made at high pressure or temperature. DFT can also misrank two forms, as r²SCAN puts rutile above anatase, and hcp Co above bcc."], "caution": "Some of these results are doubtful; see the notes after them.", "structure": {"cell": {"a": 3.618, "c": 6.439}, "sites": [["Zr", "2d", "1/3", "2/3", 0.296], ["N", "2d", "1/3", "2/3", 0.6342], ["S", "1a", 0, 0, 0]], "relaxed_in": "r²SCAN", "starting_structure": "a measured one from the Crystallography Open Database"}, "values": {"formation_energy_with_its_atom_put_in_its_element_eV": 3.91, "the_same_with_no_atom_moved_eV": 4.02, "element_as": "orthorhombic S₈ (space group Fddd)", "change_of_net_moment_muB": 0.1}, "ground_state": {"method": "r²SCAN", "program": "dft", "energy_above_hull_meV_per_atom": 11, "magnetic_order": "none"}, "notes_on_the_results": {"notes": ["Relaxing moves the nearest atoms: 6 Zr by 0.02 Å outwards; 6 N by 0.04 Å inwards.", "The crystal's gap in r²SCAN is 0.89 eV, and the vacancy leaves 2.0 electrons in the conduction band or near it. Electrons or holes crowd the band of so small a cell, and an estimate of that, 0.03 eV, has been taken off the energy. Even so, the vacancy's energy can lie 0.5 eV from a lone one's.", "A learned potential (PET-OMat) gave DFT its first guess, and found no other low minimum by pushing the atoms around this vacancy.", "The remaining notes are on the crystal's structure and ground state.", "The crystal lies 11 meV per atom above another structure of this formula, a measured one (COD 4124514) in space group P6_3/mmc.", "At its size, the gap in r²SCAN is typically 20 to 40% too narrow, by our tests, and can be under half the real one."]}, "run_times": {"this_property": ["The learned potential PET-OMat, relaxations of a supercell with a vacancy (89 atoms, 1 defect position): 38 s on 16 vCPUs (AMD EPYC).", "r²SCAN relaxation in a fixed cell, 3 runs (9 k-points): from 18 s (90 atoms, 4 steps) to 31 s (89 atoms, spin-polarised, 5 steps) on 16 vCPUs (AMD EPYC), summing to 68 s.", "r²SCAN single point, 4 runs (89 atoms, spin-polarised): from 25 s (9 k-points) to 40 s (18 k-points) on 16 vCPUs (AMD EPYC), summing to 2.0 min.", "r²SCAN single point, 2 runs (5 atoms): 6 s (162 k-points) and 9 s (324 k-points) on 4 vCPUs (AMD EPYC).", "Together these used 62 vCPU-minutes.", "Its runs, timed or not, include those on the perfect crystal, but not any shared ones behind its element's energy."]}}